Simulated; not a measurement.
{"step": "CHNH* → HCN* + H*", "face": "NbSi₂(10-12)", "about": "Part of a network of reactions for the thermal atomic layer deposition of NbSi2 on itself. The slab was cut from the crystal at rev-vdW-DF2's lattice (a = 4.810, c = 6.607 Å), and is 7.6 Å thick, with its lowest 52% of atoms held and Si outermost. In rev-vdW-DF2 it had the lowest surface energy, by only 1 to 3%, of 24 endings of 6 low-index faces that aren't polar, each in its smallest cell, at chemical potentials midway between those of the film's equilibria with its two neighbouring solids. In rev-vdW-DF2's tests of this slab with Cl, CO and an adatom, a finer k-mesh than the energies' moved an energy of adsorption by up to 0.006 eV (0.5%), a wider cell (where the site was the same) by 0.01 eV (1.0%), and more held layers by 0.03 eV (2.5%), where the percentages are of those energies' mean size.", "method": "Plane-wave PAW DFT in our DFT code. rev-vdW-DF2 made the structures and vibrations, from starts that learned potentials proposed, and r²SCAN+rVV10, optB88-vdW and RPBE are single points on those structures. optB88-vdW is close kin to rev-vdW-DF2, so their agreement shows little, and RPBE has no dispersion, so it binds large fragments too weakly. A star marks what is adsorbed. Each fragment is alone in its cell on a clean face, where a film that grows is crowded and rough. Energies are electronic, with no zero-point energy unless they say so. The slab is Nb27Si60, with its lowest 45 atoms held, in a cell of 1.53 nm² by 22.5 Å, with a dipole correction. Its k-mesh is 2×2 shifted for structures and 3×3 shifted for energies, which are extrapolated from a Gaussian smearing of 0.2 eV. Each energy had a search for lower electronic states. rev-vdW-DF2's also tested for a magnet, and the other methods have spin only where it found one. Wavenumbers are with the slab held still, so by the reduced mass the stretch of a bond to one of its atoms is too low, by up to about half where that atom is much the lighter. Reactants and products are each at their lowest found, and apart, from runs that aren't among those timed here. Atoms count as bonded within 1.22 times the sum of their covalent radii plus 0.1 Å, and hollows of different stacking aren't told apart.", "search": "The learned potential PET-MAD began 18 scans and 40 guesses with the bonds half made, and refined the lowest, which it also tried at 24 other places. Another learned potential climbed from 32 copies of the lowest tops. DFT tried 3 of the lowest paths, and a lower one may exist. Moves between sites and conformers are taken to be faster than the step. One calculator jumped between all these structures, which is the likely cause of any warning on its trajectory's energy.", "known_errors": ["Against 15 barriers of small molecules on Ru, Rh, Ir and NiAl, derived from measurements (three are those of functionals that match molecular beams, one of them RPBE), the mean absolute error was 0.41 eV (46% of the mean size) in rev-vdW-DF2, 0.50 (55%) in r²SCAN+rVV10, 0.35 (39%) in optB88-vdW and 0.16 (18%) in RPBE. On average rev-vdW-DF2 put the 7 from the gas 0.56 eV (77%) too low, the 5 splittings on the surface 0.29 eV (31%) too low and the 3 recombinations 0.28 eV (22%) too high. In rev-vdW-DF2, 29 differences between them of over 0.2 eV (0.87 on average) were 58% off, and 86% had the right sign. So rev-vdW-DF2 missed our pass mark (0.2 eV and 25%, with differences under 50% off and 85% right in sign). RPBE met it. Trends between faces are barely tested. No measured case had a halogen, a precursor or a large ligand, or was on Mo or a silicide.", "A random 162 steps were searched again on PET-MAD alone, about three times as hard and from another seed. In rev-vdW-DF2 its top was over 0.1 eV lower (about 14% of a typical barrier) in 24, and that much higher in 11. Only 10 of the lower ones were converged saddles that lead to the products, and those were at most 0.5 eV lower.", "As a test of the program alone, VASP made r²SCAN+rVV10 single points on the same structures for 1099 steps of smaller fragments without spin. Its barriers differed from our DFT code's by a mean 0.004 eV (0.6% of their mean size), and by at most 0.03."], "outcome": "The top is a saddle that was converged on DFT's forces, with a negative curvature along its mode. DFT relaxations from its two sides gave the structures before and after it. Those could stop at 0.05 eV/Å, so either may be a shelf and no true minimum.", "top_above_the_reactants_eV": {"rev-vdW-DF2": 0.97, "r²SCAN+rVV10": 1.0, "optB88-vdW": 0.96, "RPBE": 1.07, "range": "0.11 eV, 11% of their mean size (0.04 eV without RPBE)"}, "reaction_energy_eV": {"rev-vdW-DF2": -0.29, "r²SCAN+rVV10": -0.35, "optB88-vdW": -0.3, "RPBE": -0.16, "range": "0.19 eV, 69% of their mean size (0.06 eV without RPBE)", "signs": "agree"}, "rates": {"about": "By transition-state theory, at kT/h over the highest in free energy of the top and the two sides, with no tunnelling, diffusion or count of equivalent paths. Where two fragments meet, a constant is per site, and is to be multiplied by both coverages. The adsorbate's atoms vibrate harmonically on a rigid slab, with imaginary modes and those under 50 cm⁻¹ raised to that, which understates the entropy of what is loosely bound.", "°C": [200, 300, 400], "forward": {"rev-vdW-DF2_zero_point_change_to_the_top_eV": -0.22, "rev-vdW-DF2_prefactor_over_the_top_at_300_°C_per_s": "1.1e+13", "log10_rate_constant_per_s": {"rev-vdW-DF2": [5.0, 6.4, 7.5], "r²SCAN+rVV10": [4.6, 6.1, 7.2], "optB88-vdW": [5.0, 6.5, 7.5], "RPBE": [3.9, 5.5, 6.7], "range": [1.1, 1.0, 0.8], "range_without_RPBE": [0.4, 0.4, 0.3]}}, "backward": {"rev-vdW-DF2_zero_point_change_to_the_top_eV": -0.09, "rev-vdW-DF2_prefactor_over_the_top_at_300_°C_per_s": "1.3e+13", "log10_rate_constant_per_s": {"rev-vdW-DF2": [0.5, 2.8, 4.4], "r²SCAN+rVV10": [-0.4, 2.0, 3.7], "optB88-vdW": [0.5, 2.8, 4.4], "RPBE": [0.9, 3.1, 4.6], "range": [1.3, 1.1, 0.9], "range_without_RPBE": [0.9, 0.8, 0.7]}}}, "in_rev-vdW-DF2": {"apart": {"CHNH*": "C to 1 Nb and 1 Si; N to 1 Nb and 1 Si", "HCN*": "C to 1 Nb and 1 Si; N to 1 Nb and 2 Si", "H*": "H to 1 Nb and 1 Si"}, "along_the_path": {"before": {"eV_against_the_top_on_the_structures_mesh": -0.82, "parting_N3–H4_Å": 1.03, "bonded": "C to 1 Nb and 1 Si; N to 2 Nb"}, "top": {"eV_against_the_top_on_the_structures_mesh": 0.0, "parting_N3–H4_Å": 1.48, "bonded": "C to 1 Nb and 1 Si; N to 2 Nb; H to 1 Si"}, "after": {"eV_against_the_top_on_the_structures_mesh": -0.68, "parting_N3–H4_Å": 3.07, "bonded": "C to 1 Nb and 1 Si; N to 2 Nb; H to 1 Si"}}, "at_the_top": {"bonds_to_the_slab_Å": {"C1–Si(s)": [1.94], "C1–Nb(s)": [2.33], "N3–Nb(s)": [2.07, 2.32], "H4–Si(s)": [1.72]}, "own_bonds_Å": {"C1–H2": 1.1, "C1–N3": 1.36}, "bader_charge_e": -1.58, "bader_charges_e": {"C1": -0.38, "H2": 0.06, "N3": -1.17, "H4": -0.09}, "work_function_eV": {"clean": 4.98, "with_it": 4.8}, "d_band_centre_of_the_bonded_atoms_when_clean_eV": 0.6, "largest_move_of_a_slab_atom_Å": 1.16, "wavenumbers_cm-1": "1288i 297 345 386 448 553 742 903 972 1142 1184 2962", "structure_Å": "C1 0.00 0.00 0.39; H2 -0.53 0.08 1.35; N3 0.73 -1.13 0.14; H4 -0.06 -2.29 0.58; Nb(s) -0.81 -0.93 -1.58; Si(s) 0.23 1.64 -0.62; Nb(s) 2.16 -1.96 -1.10; Si(s) -1.21 -3.42 -0.04"}}, "notes_on_the_results": {"doubts": ["The top moves an atom of the slab by 1.16 Å, so it doesn't simply lie on the face as that was cut."]}, "run_times": ["a search for a fragment's poses with the learned potential PET-MAD (91 atoms): 196 s on 16 vCPUs (Intel Xeon).", "a search for a step's saddles with the learned potential PET-MAD (91 atoms): 981 s on 16 vCPUs (Intel Xeon).", "rev-vdW-DF2 search for a saddle and its ends in our DFT code, with the learned potential PET-MAD choosing the steps (91 atoms): 795 s on 16 vCPUs (AMD EPYC).", "rev-vdW-DF2 relaxation of a slab in our DFT code (87 atoms): 33 s on 16 vCPUs (AMD EPYC).", "rev-vdW-DF2 single point on a slab in our DFT code, with a search for lower electronic states, 3 runs (87 to 91 atoms): 16 to 284 s each on 16 vCPUs (AMD EPYC).", "r²SCAN+rVV10 single point on a slab in our DFT code, with a search for lower electronic states, 2 runs (87 to 91 atoms): 126 to 221 s each on 16 vCPUs (AMD EPYC, Intel Xeon).", "optB88-vdW single point on a slab in our DFT code, with a search for lower electronic states, 2 runs (87 to 91 atoms): 36 to 73 s each on 16 vCPUs (AMD EPYC, Intel Xeon).", "RPBE single point on a slab in our DFT code, with a search for lower electronic states, 2 runs (87 to 91 atoms): 31 to 57 s each on 16 vCPUs (AMD EPYC, Intel Xeon).", "searches for saddles and their ends with a learned potential, and not DFT (91 atoms): 12 s on one shared H100.", "rev-vdW-DF2 force constants of an adsorbate by finite differences in our DFT code (91 atoms): 920 s on 16 vCPUs (Intel Xeon)."]}